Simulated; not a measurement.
{"formula": "Ta2VO6", "space_group": "P-31m", "property": "orbital make-up of the electronic states", "method": {"name": "r²SCAN+U (U = 1 eV on V), with Löwdin's projections of the states", "program": "our DFT code", "known_error": "In our tests on eleven compounds of Cr to Ni, VASP's U, which acts on other orbitals than our DFT code's, gave the d states 1 to 9 points more of the valence edge, in one made the lowest empty state another band's, and moved the d states' centre up by up to 0.4 eV and the anion's p down by up to 0.6 in the five where those were compared, while another choice of orbitals often changes a share by 10 to 60% of itself."}, "notes": ["Our DFT code projects the states on free atoms' orbitals, made orthogonal by Löwdin's method, and our own script averages over energy, so counts and shares are approximate.", "A shell's centre is the mean energy of the middle 80% of its filled states, over all its element's atoms, and its marks are the means around their 10% and 90% points. Its count includes its share of the bonds, so a formally empty shell has one too.", "What a shell has below the lowest energy that is counted, as in the 2s bands of N, O and F, is left out, so its count can be short.", "Energies are from the valence-band top, and states are counted down to −12 eV. A shell may have gaps between its marks, so its centre is a mean and needn't be a level. Weight in a distant band can pull a mark far out, and the centre too.", "The U lowers the filled states of the shell that it acts on and raises the empty ones, so these figures depend on its size.", "The shares of the highest filled and the lowest empty state are means over any states that are degenerate with them. Those within 0.3 eV can differ, since a flatter band nearby can outweigh that state.", "The rest of the states lies in shells that aren't named, such as most elements' outer s, or in no orbital, as between the atoms. Most metals' empty p shells aren't projected on, so their neighbours' counts and shares take in part of that weight.", "These states are calculated without spin–orbit coupling, which would split Ta 5d.", "The remaining notes are on the crystal's structure and ground state.", "In our tests on oxides, the gap in r²SCAN with a U missed measured ones by 0.5 eV on average, and was about as often too wide as too narrow.", "r²SCAN+U can choose the wrong magnetic order, or give one to a crystal that really has none."], "caution": "The crystal's structure or ground state is in some doubt; see the notes after the results.", "structure": {"cell": {"a": 5.214, "c": 4.507}, "sites": [["Ta", "2c", "1/3", "2/3", 0], ["V", "1b", 0, 0, 0.5], ["O", "6k", 0.3531, 0, 0.2332]], "relaxed_in": "r²SCAN+U (U = 1 eV on V)", "starting_structure": "a calculated one from the Alexandria database"}, "values": {"filled_shells": {"Ta 5d": {"electrons_per_atom": 2.3, "centre_eV": -6.29, "lower_mark_eV": -7.4, "upper_mark_eV": -4.0}, "V 3d": {"electrons_per_atom": 3.4, "centre_eV": -0.6, "lower_mark_eV": -5.1, "upper_mark_eV": 0.0}, "O 2p": {"electrons_per_atom": 4.9, "centre_eV": -4.93, "lower_mark_eV": -7.1, "upper_mark_eV": -3.2}}, "shares_within_0.3_eV_of_the_valence_band_top_percent": {"V 3d": 89, "O 2p": 7, "Ta 5d": 4, "the rest": 1}, "shares_within_0.3_eV_of_the_conduction_band_bottom_percent": {"Ta 5d": 71, "O 2p": 18, "V 3d": 8, "the rest": 3}, "shares_of_the_highest_filled_state_percent": {"V 3d": 89, "O 2p": 7, "Ta 5d": 4, "the rest": 1}, "shares_of_the_lowest_empty_state_percent": {"Ta 5d": 74, "O 2p": 13, "V 3d": 12, "the rest": 1}}, "ground_state": {"method": "r²SCAN+U", "program": "our DFT code", "energy_above_hull_meV_per_atom": 88, "magnetic_order": "antiferromagnetic"}, "notes_on_the_results": {"notes": ["The remaining notes are on the crystal's structure and ground state.", "The crystal lies 88 meV per atom above another structure of this formula, a measured one (COD 1001151) in space group P4_2/mnm."]}, "run_times": {"this_property": ["Our DFT code, r²SCAN+U single point with density of states (18 atoms, 108 k-points, 864-point k-mesh for the density of states, spin-polarised): 19 s on 16 vCPUs (AMD EPYC)."]}}